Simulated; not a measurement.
{"formula": "Bi2Ge3S6", "space_group": "C2/m", "property": "Seebeck coefficient against doping and temperature", "of": {"carriers": "electrons"}, "method": {"name": "Boltzmann equation at a constant relaxation time, on HSE06's bands with spin–orbit coupling, as our own script fitted them to its levels and r²SCAN's", "program": "The DFT code and BoltzTraP2 26.3.1", "known_error": "In our tests on five undoped semimetals at 300 K, it had the wrong sign in two, and missed the measured coefficients by 8 to 79 μV/K, while it gave another, Fe₂VAl, a false gap of about 1 eV. In later tests with the DFT code on ScAs and WSi₂, whose bands overlap by over 1 eV, it had the right signs, and missed their small coefficients by up to 7 μV/K. In our tests on 16 doped crystals with gaps under 1 eV in r²SCAN, it missed 66 measured coefficients by 20 μV/K in the median, and nine in ten by under 70. Our checks add no k-points between the lines that a note describes, so a value can occasionally be off by several times what they show, above all where many bands cross near an edge, as in a supercell."}, "notes": ["The undoped values hang on the gap, and the coefficient above all on the assumption that electrons and holes have the same relaxation time. At 300 K they hold only for a perfect crystal, since a real one's defects can outnumber so few carriers.", "Each mass is that of one parabolic band with as many electrons and the same conductivity or Seebeck coefficient. Those are of the electrons alone, and count the undoped crystal's own among them.", "While one sign of carrier conducts, the coefficient depends on how the relaxation time changes with energy, and not on its length. The second set of values has scattering in proportion to the density of states, which in doped crystals missed measurements by more, nearly always falling short, and sometimes had the wrong sign.", "Doping only moves the Fermi level in the static crystal's bands, which is crude at 10²¹ per cm³. Phonon drag and polarons are left out, and whether the crystal can be so doped or so heated isn't calculated.", "The remaining notes are on the crystal's structure and ground state.", "The ground state's two gaps alone don't show whether spin–orbit coupling has inverted the bands.", "Without spin–orbit coupling, the gap in r²SCAN of a compound of Pb, Bi or Po can be far wider than the real one, as it is in PbTe and Bi₂Te₃.", "With spin–orbit coupling a gap in r²SCAN is usually too narrow, unless the bands are inverted, so it needn't be nearer the real one than the gap without."], "caution": "Some of these results are doubtful; see the notes after them.", "values": {"net_doping_per_cm3": [1e+18, 1e+19, 1e+20, 1e+21], "seebeck_coefficient_microvolt_per_K": {"300 K": [-340, -160, -35, -29], "600 K": [-321, -238, -92, -65], "900 K": [-136, -240, -154, -89]}, "seebeck_coefficient_with_scattering_by_density_of_states_microvolt_per_K": {"300 K": [-276, -108, -2, -25], "600 K": [-300, -182, -23, -9], "900 K": [-190, -198, -60, -8]}, "seebeck_coefficient_by_axis_microvolt_per_K": {"best conducting": {"300 K": [-349, -168, -39, -31], "600 K": [-368, -245, -93, -58], "900 K": [-216, -265, -150, -79]}, "second": {"300 K": [-340, -161, -27, -46], "600 K": [-354, -235, -81, -92], "900 K": [-224, -264, -151, -116]}, "third": {"300 K": [-286, -93, -53, 9], "600 K": [90, -179, -206, -9], "900 K": [285, 50, -226, -30]}}, "conductivity_over_relaxation_time_1e18_per_ohm_m_s": {"300 K": [0.094, 0.87, 5.3, 21], "600 K": [0.099, 0.7, 4.7, 20], "900 K": [0.39, 0.66, 4.0, 20]}, "conductivity_over_relaxation_time_by_axis_1e18_per_ohm_m_s": {"best conducting": {"300 K": [0.15, 1.4, 9.8, 32], "600 K": [0.16, 1.2, 8.7, 32], "900 K": [0.61, 1.1, 7.1, 31]}, "second": {"300 K": [0.11, 0.98, 5.8, 20], "600 K": [0.11, 0.78, 5.0, 21], "900 K": [0.37, 0.7, 4.2, 22]}, "third": {"300 K": [0.026, 0.18, 0.24, 10], "600 K": [0.027, 0.11, 0.48, 6.9], "900 K": [0.19, 0.16, 0.61, 5.3]}}, "undoped_seebeck_coefficient_microvolt_per_K": {"300 K": -81, "600 K": -129, "900 K": -110}, "undoped_seebeck_coefficient_with_scattering_by_density_of_states_microvolt_per_K": {"300 K": -61, "600 K": -201, "900 K": -182}, "undoped_seebeck_coefficient_by_axis_microvolt_per_K": {"best conducting": {"300 K": -297, "600 K": -263, "900 K": -198}, "second": {"300 K": -17, "600 K": -192, "900 K": -202}, "third": {"300 K": 284, "600 K": 332, "900 K": 297}}, "undoped_conductivity_over_relaxation_time_1e18_per_ohm_m_s": {"300 K": 0.0005, "600 K": 0.059, "900 K": 0.38}, "undoped_conductivity_over_relaxation_time_by_axis_1e18_per_ohm_m_s": {"best conducting": {"300 K": 0.00064, "600 K": 0.086, "900 K": 0.57}, "second": {"300 K": 0.00056, "600 K": 0.059, "900 K": 0.35}, "third": {"300 K": 0.00028, "600 K": 0.033, "900 K": 0.21}}, "undoped_carriers_of_each_sign_per_cm3": {"300 K": 2900000000000000.0, "600 K": 5.4e+17, "900 K": 4.9e+18}, "fermi_level_above_the_conduction_band_bottom_eV": {"300 K": [-0.04, 0.04, 0.21, 0.45], "600 K": [-0.13, -0.01, 0.18, 0.44], "900 K": [-0.14, -0.07, 0.13, 0.43]}, "conductivity_mass_in_electron_masses": {"300 K": [0.3, 0.33, 0.53, 1.4], "600 K": [0.39, 0.41, 0.6, 1.4], "900 K": [0.53, 0.54, 0.71, 1.4]}, "seebeck_mass_in_electron_masses": {"300 K": [0.3, 0.31, 0.25, 0.98], "600 K": [0.31, 0.31, 0.35, 1.1], "900 K": [0.37, 0.38, 0.46, 1.0]}, "highest_power_factor_over_relaxation_time_1e10_W_per_m_K2_s": {"300 K": 4.2, "600 K": 9.0, "900 K": 16}, "doping_at_that_power_factor_per_cm3": {"300 K": 5e+20, "600 K": 7e+20, "900 K": 8e+20}, "seebeck_coefficient_at_that_power_factor_microvolt_per_K": {"300 K": -55, "600 K": -77, "900 K": -97}, "with_a_coefficient_of_at_least_100_microvolt_per_K": {"highest_power_factor_over_relaxation_time_1e10_W_per_m_K2_s": {"300 K": 2.2, "600 K": 4.6, "900 K": 16}, "doping_at_that_power_factor_per_cm3": {"300 K": 1e+19, "600 K": 3e+19, "900 K": 7e+20}, "seebeck_coefficient_at_that_power_factor_microvolt_per_K": {"300 K": -150, "600 K": -164, "900 K": -101}}, "gap_of_these_bands_eV": 0.38}, "structure": {"cell": {"a": 13.635, "b": 3.889, "c": 20.091, "beta": 91.48}, "sites": [["Bi", "4i", 0.1112, 0, 0.3773], ["Bi", "4i", 0.3577, 0, 0.0502], ["Ge", "4i", 0.0734, 0, 0.1273], ["Ge", "4i", 0.2113, 0, 0.7411], ["Ge", "4i", 0.3851, 0, 0.4411], ["S", "2a", 0, 0, 0], ["S", "2c", 0, 0, 0.5], ["S", "4i", 0.1702, 0, 0.2505], ["S", "4i", 0.2244, 0, 0.6186], ["S", "4i", 0.2635, 0, 0.9087], ["S", "4i", 0.4813, 0, 0.343], ["S", "4i", 0.4697, 0, 0.1617]], "relaxed_in": "r²SCAN", "starting_structure": "a guess, made by putting other elements into another crystal's structure, and relaxing or resizing it with learned potentials"}, "ground_state": {"method": "r²SCAN", "program": "dft", "energy_above_hull_meV_per_atom": 99, "magnetic_order": "none"}, "notes_on_the_results": {"notes": ["The bands are r²SCAN's, corrected by a fit to HSE06's own levels at 36 k-points. Near the edges the fit misses a point that is left out of it by about 5 meV, on average.", "The bands have a gap of 0.38 eV, against a gap of 0.13 eV in r²SCAN with spin–orbit coupling. HSE06 was made self-consistent on a thin k-mesh, which can widen a narrow gap by about 0.05 eV.", "The sums count the calculated bands' states within 1.2 eV of the band edges, with BoltzTraP2's limit on the Fermi function's argument (fd._FD_XMAX) set to 60. For the second set, our script finds the mean squared velocity at each energy in bins of 0.005 meV, on up to eight randomly shifted k-meshes.", "BoltzTraP2 interpolated the bands from 1,090 k-points that symmetry leaves distinct, and misses further points near the edges by about 1 meV. The crystal's lattice planes lie up to 20.1 Å apart, so each k-point near a band edge was put on a line of 16 across the zone, at right angles to those planes. As a check, the sums were repeated with lines of half as many, and with a Fourier series that is smoother from one line to the next, each time with other random shifts. That changes the given tables of Seebeck coefficients and conductivities by 3% or less, with a coefficient's size taken as at least 86 μV/K and at most 500.", "The undoped crystal's own electrons and holes change the coefficient by 10 μV/K or more up to 10¹⁸ per cm³ at 600 K and up to 10¹⁹ at 900 K, and the second set's often at heavier doping and lower temperature too. Those values hang on the gap, and on giving electrons and holes the same relaxation time.", "The values without an axis are for grains of all orientations side by side. In so low a symmetry the axes are the conductivity's principal ones, which are found anew at each doping and temperature. It can conduct under 5% as well along the third as it does at best, so the coefficient there is of little use, and a few carriers of the other sign can set it.", "The highest power factor is sought among the dopings of 10¹⁷ to 10²¹ per cm³ that give the coefficient the carriers' own sign, and leave the Fermi level within 0.5 eV of the gap. At 300, 600 and 900 K its coefficient is under 100 μV/K in size, so the carriers' own conduction of heat would leave a poor thermoelectric."]}, "run_times": {"this_property": ["r²SCAN+SOC single point with band energies, 6 runs (22 atoms, 48 k-points): from 19 s (bands at 5 k-points) to 64 s (bands at 58 k-points) on 16 vCPUs (AMD EPYC), summing to 4.0 min.", "Gaussian-process model of a hybrid's correction to the bands, 3 runs: 1 s each on 4 vCPUs (Intel Xeon), summing to 3 s.", "HSE06+SOC single point with band energies, 5 runs (22 atoms, 12 k-points, bands at 6 k-points, light settings): 94 s to 2.1 min each on 32 vCPUs (AMD EPYC), summing to 10 min.", "r²SCAN+SOC single point with band energies, 14 runs (22 atoms, 48 k-points): from 1.7 min (bands at 69 k-points) to 5.1 min (bands at 68 k-points) on 16 vCPUs (Intel Xeon), summing to 42 min.", "BoltzTraP2, band interpolation and Boltzmann transport, 3 runs (22 atoms, 10 bands): from 9 s (554 irreducible k-points) to 43 s (1,090 irreducible k-points) on 4 vCPUs (AMD EPYC), summing to 89 s.", "Together these used 18 vCPU-hours."]}}